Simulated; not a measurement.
{"formula": "Gd2Ti2O7", "space_group": "Fd-3m", "property": "vacancy", "of": {"defect": "O vacancy", "site": ["O", "48f", 0.4225, 0.125, 0.125], "charge": 0}, "method": {"name": "r²SCAN supercell, relaxed in a fixed cell", "program": "dft", "known_error": "In 25 pure metals the vacancy's energy was 0.3 eV from the measured one on average and up to 1.1 eV off, and O's in twelve oxides 0.8 eV and up to 1.9; no alloy or metallic compound was checked, and of magnetic compounds only two oxides, whose O vacancies were 0.3 and 0.9 eV too high."}, "notes": ["It is in an antiferromagnetic supercell of 88 atoms that repeats every 10.2 Å.", "In the compound the chemical potential of O is at most its element's, and wherever it is lower, the vacancy costs less by as much.", "Only the neutral defect was calculated, though in a crystal with a gap a charged one may cost less.", "An element's sites are numbered in the order in which the structure lists them.", "The remaining notes are on the crystal's structure and ground state.", "In a wide-gap oxide of Ti, V, Nb, Ta, Mo or W, the gap in r²SCAN is typically 0 to 15% below the measured edge of absorption, by our tests.", "r²SCAN can choose the wrong magnetic order, or give one to a crystal that really has none."], "caution": "The crystal's structure or ground state is in some doubt; see the notes after the results.", "structure": {"origin_choice": 2, "cell": {"a": 10.178}, "sites": [["Gd", "16c", 0, 0, 0], ["Ti", "16d", 0.5, 0.5, 0.5], ["O", "8a", 0.125, 0.125, 0.125], ["O", "48f", 0.4225, 0.125, 0.125]], "relaxed_in": "r²SCAN", "starting_structure": "a calculated one from the Materials Project"}, "values": {"formation_energy_with_its_atom_put_in_its_element_eV": 5.78, "the_same_with_no_atom_moved_eV": 6.36, "element_as": "O₂ molecules", "change_of_net_moment_muB": 0.0}, "ground_state": {"method": "r²SCAN", "program": "dft", "energy_above_hull_meV_per_atom": 0, "magnetic_order": "antiferromagnetic"}, "notes_on_the_results": {"notes": ["Of the sites that DFT relaxed, the cheapest is O2.", "Relaxing moves the nearest atoms: 2 Ti by 0.08 Å outwards on average.", "The crystal's gap in r²SCAN is 3.18 eV, and the vacancy leaves 2.0 electrons in it, about 2.6 eV above the valence band.", "A learned potential (PET-OMat) gave DFT its first guesses, and found no other low minimum by pushing the atoms around this vacancy. Also relaxed: another O2, 0.08 eV higher (its largest move is Gd's 0.23 Å and its highest filled level lies about 3.2 eV above the valence band). A further site was relaxed only with that potential, which puts O1 higher, though it can misrank them.", "The remaining notes are on the crystal's structure and ground state.", "Learned potentials relaxed some other structures of this formula and put them higher, and DFT didn't calculate them, so one may still be lower."]}, "run_times": {"this_property": ["The learned potential PET-OMat, relaxations of a supercell with a vacancy (87 atoms, 3 defect positions): 49 s on 16 vCPUs (AMD EPYC).", "r²SCAN relaxation in a fixed cell, 2 runs (87 atoms, 2×2×2 k-mesh, spin-polarised): 25 min (11 steps) and 76 min (20 steps) on 16 vCPUs (Intel Xeon).", "r²SCAN relaxation in a fixed cell (88 atoms, 2×2×2 k-mesh, spin-polarised, 9 steps): 56 min on 32 vCPUs (AMD EPYC).", "r²SCAN single point, 6 runs (spin-polarised): from 18 s (22 atoms, 108 k-points) to 45 min (87 atoms, 3×3×3 k-mesh) on 16 vCPUs, summing to 70 min.", "r²SCAN single point (22 atoms, 32 k-points, spin-polarised): 53 s on 4 vCPUs (AMD EPYC).", "r²SCAN relaxation in a fixed cell, with its SCF unconverged (88 atoms, 2×2×2 k-mesh, spin-polarised): 18 min on 16 vCPUs (AMD EPYC).", "Together these used 80 vCPU-hours.", "Its runs, timed or not, include those on the perfect crystal, but not any shared ones behind its element's energy."]}}